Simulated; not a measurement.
{"formula": "La2CuPuS5", "space_group": "Cmc2_1", "property": "magnetic ground state among collinear orders", "method": {"name": "r²SCAN", "program": "dft", "known_error": "On compounds of Ce, Yb and the actinides in our tests, it told rightly whether a magnet has a net moment or is an antiferromagnet in 29 of 41, and gave moments to 30 of 43 that have no magnetic order."}, "notes": ["The moments are spins alone, and a site's is that within a sphere whose radius is about 0.4 of its atom's shortest bond.", "A label such as S2 counts that element's sites, in the structure's order.", "The values with spin–orbit coupling rest on a further run, with no atom moved and the spins started along c. All the others leave it out. A small change in an actinide's spin doesn't show that the coupling matters little.", "The polarisation is averaged over about 0.1 eV.", "A partly filled 5f shell has several states in r²SCAN, and a calculation can end in one that is up to 0.1 eV per atom above the lowest, with another gap and another ranking of the magnetic orders.", "The moments on plutonium are the spins alone, without the orbital moment, which opposes the spin and is usually as large or larger. The real moments on plutonium, and their order, may be quite different, or they may vanish. With five 5f electrons plutonium's real moment is about 1 μB at most, and with six it is zero, so a larger spin here doesn't mean a larger real moment.", "r²SCAN can give a metal moments that are too large, or that the real one lacks, and can choose the wrong order."], "caution": "Some of these results are doubtful; see the notes after them.", "values": {"magnetic_order": "ferromagnetic", "kind_of_order_is_decided_in_this_method": false, "net_moment_μB_per_formula_unit": 5.0, "magnetisation_T": 0.29, "site_moments_μB": {"Pu": 4.68, "S2": -0.04, "S3": -0.04}, "spin_polarisation_at_fermi_level_percent": 90, "whole_band_gap_of_the_insulating_spin_eV": 0.2, "with_spin_orbit": {"sizes_of_spin_moments_μB": {"Pu": 4.45}, "net_spin_moment_μB_per_formula_unit": 4.8}, "without_it_on_the_same_k_points": {"sizes_of_spin_moments_μB": {"Pu": 4.67}, "net_spin_moment_μB_per_formula_unit": 5.0}, "list_of_orders_from_another_structure_or_filling": [{"order": "spins opposed in all of the Pu–Pu pairs at 4.01 Å, half at 6.83 Å and all at 8.51 Å", "energy_meV_per_magnetic_atom": -27}, {"order": "spins opposed in all of the Pu–Pu pairs at 4.01 Å, half at 6.83 Å and half at 8.51 Å", "energy_meV_per_magnetic_atom": -27}, {"order": "parallel spins", "energy_meV_per_magnetic_atom": 0}, {"order": "spins opposed in none of the Pu–Pu pairs at 4.01 Å, none at 6.83 Å and all at 8.51 Å", "energy_meV_per_magnetic_atom": 1.8}]}, "structure": {"cell": {"a": 3.998, "b": 16.663, "c": 12.166}, "sites": [["La", "4a", 0, 0.1143, 0], ["La", "4a", 0, 0.1191, 0.3482], ["Cu", "4a", 0, 0.4523, 0.2721], ["Pu", "4a", 0, 0.1785, 0.6668], ["S", "4a", 0, 0.0149, 0.6853], ["S", "4a", 0, 0.2997, 0.0057], ["S", "4a", 0, 0.3163, 0.3292], ["S", "4a", 0, 0.3441, 0.6743], ["S", "4a", 0, 0.4927, 0.9427]], "relaxed_in": "r²SCAN", "starting_structure": "a calculated one from the Alexandria database"}, "ground_state": {"method": "r²SCAN", "program": "dft", "energy_above_hull_meV_per_atom": 16}, "notes_on_the_results": {"notes": ["By their coarse meshes of k-points, the list's energies can be several meV off.", "The magnetic order is undecided, since the lowest states are too close to rank with confidence. One of them has opposed spins and no net moment, and the values are for another.", "This is the lowest state found from eight collinear starts. The list's distances and energies, per Pu, are from rougher runs with fewer k-points, on the structure to which parallel spins first relaxed. With the two compared states relaxed and with the full k-points, the best other state (spins opposed in none of the pairs at 4.01 Å, all at 6.83 Å and all at 8.51 Å) lies 1.4 meV per Pu higher. The list leaves out further states, from +3.1 up.", "Parallel spins gain 41 meV per Pu by a distortion that changes the crystal's symmetry, to which an opposed order led, and the comparison allows for that. Much of that gain may come from another filling of the f orbitals, and not from the atoms' moves.", "The list is from before parallel spins gained 41 meV per Pu, so its differences hold much of that gain, and aren't couplings of the spins.", "It is a half-metal, with its gap in the minority spin. The polarisation's average reaches an edge of that gap, so the polarisation isn't a half-metal's 100% in the other spin, and the crystal may only be near one. r²SCAN puts the filled 5f levels of plutonium too high and the empty ones too low, which can close a gap, and then makes its magnetic order and spin polarisation unreliable.", "The ground state's bands, in r²SCAN, touch or overlap only slightly, and that functional can close a real gap.", "Spin–orbit coupling takes the ground state's density of states at the Fermi level from 0.04 to 0.07 per eV per atom."]}}